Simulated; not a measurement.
{"series": "one dangling bond's passivants (at H165, a dangling bond on Ga, backed by three N) in a stack of Al₂SiO₅ on GaN(0001), by the passivant", "what_changes": "the passivant", "about": "These values are gathered from the members' own records, and the series may have further members that aren't given here. A pair of members is compared in the methods that have both. The methods disagree on it if two put it in opposite orders, each by more than any stated margin, and it's otherwise too close to tell if one is within that margin. Signs are counted likewise. A percentage is null where the mean size is within the margin. Agreement between methods doesn't show that they're right.", "quantities": [{"quantity": "the binding energy against the free atoms or radicals, in eV, with the Fermi level at mid-gap in GaN"}, {"quantity": "the energy that passivation takes up, in eV, with atoms exchanged with their elements and the Fermi level at mid-gap in GaN"}, {"quantity": "the level +2/+1 with the passivant, in eV over the valence edge of GaN", "methods_and_checks": ["Plane-wave PAW DFT, with waves that fade out about a cutoff of 510 eV and end at 561, the one k-point (¼, ¼, ¼) and 0.01 eV of Gaussian smearing. The meta-GGA r²SCAN and the screened hybrid HSE06 each relaxed all the atoms, at a fixed lattice. The learned potential PET-MAD proposed the forms. Each defect is in its lowest held charge, and a group such as OH is whole unless a note says otherwise. A layer's band edges are calculated apart, in the same functional on a k-mesh, and lined up by the potential at its inner atoms. They are the bulk material's, and lack a thin layer's confinement, though a monolayer's are those of the lone sheet. A crystal's have r²SCAN's shift from spin–orbit coupling, which nothing else has, and a glass's lie in the tails of its bands. Against 10 measured activation energies of H₂'s reaction with dangling bonds and of the H's loss, with zero-point terms, HSE06 was 0.35 eV off on average (16% of their size). That missed our marks, but beat predicting no change between like cases. The others' mean misses were: HISS 0.36 eV (17%), r²SCAN 0.39 eV (18%). At the Si and Ge of a channel, its barriers counted from H₂ in the gas were on average 0.33 eV too low (21%), and its energies to free an H atom 0.48 eV too high (18%). Some of the measured barriers count from H₂ dissolved in the oxide, which could move that first error by 0.1 eV (6%) either way. Those are all in Si, SiGe, SiC or SiO₂, and no other material's, passivant's or step's energy was checked. r²SCAN's anharmonic X–H stretches were on average 2.6% from 12 measured ones, some of them on free surfaces. That failed our check, as it did no better between like cases than predicting no change. Against 10 measured levels of dangling bonds at Si and SiC under SiO₂, HSE06 was 0.58 eV off on average (28% of the gap). That failed our check, as it did no better between like cases than predicting no change. On Si its +1/0 levels were on average 0.31 eV too low (28%), and its 0/−1 levels 0.13 eV too high (12%). On SiC those of a C adatom over a second-layer C, which may not be the measured centre, were 2.01 eV too high (62%). On the hollow site, which was tried afterwards, its +1/0 level was 0.43 eV too low (13%), and its 0/−1 level 0.92 eV too high (28%). Against 46 measured levels of main-group defects in bulk crystals, placed in the middle of such stacks' channels, HSE06 gave a value for 43, and was 0.13 eV off on average (7% of the gap). That missed our marks, but beat predicting no change between like cases. Against 24 measured levels of transition metals placed likewise, HSE06 was 0.18 eV off on average (13% of the gap). That passed our check. Against 9 measured levels in insulators, which are less surely assigned, HSE06 gave a value for 7, and was 0.54 eV off on average (8% of the insulator's calculated gap), mostly too low. That missed our marks, but beat predicting no change between like cases. Against 36 measured valence offsets at insulators, HSE06 was 0.73 eV off on average (36% of their size), mostly too low. That missed our marks, but beat predicting no change between like cases. HSE06's isotropic hyperfine couplings were a median of 22% from 9 measured ones. That missed our marks, but beat predicting no change between like cases."], "members": [{"member": "Cl", "note": "In HSE06 these two charges are never the lowest together. The stack was built round an H atom at this site, so a larger passivant may have less room than one that was there as the insulator grew. In HSE06 the passivant isn't only a cap, as it also bonds to other atoms: in charge +2, O175; in charge 0, Al170. Such a charge's energies aren't those of one bond. With the passivant: In HSE06 these atoms have left their sites in the clean stack, by up to 2.4 Å: in charge +2 and +1, O175. The energies and levels of such a charge include that rearrangement.", "HISS": 1.57, "TASK": 0.3}, {"member": "Ge in place of the Ga", "HSE06": 1.15, "HISS": 1.55, "TASK": 0.63, "r²SCAN": 0.5}, {"member": "NH₂", "note": "In HSE06 these two charges are never the lowest together. The stack was built round an H atom at this site, so a larger passivant may have less room than one that was there as the insulator grew. In HSE06 the passivant isn't only a cap, as it also bonds to other atoms: in charge +2, N134; in charge 0, Al170. Such a charge's energies aren't those of one bond.", "HSE06": 1.19, "HISS": 1.53, "TASK": 0.2, "r²SCAN": 0.39}, {"member": "SH", "note": "In HSE06 these two charges are never the lowest together. The stack was built round an H atom at this site, so a larger passivant may have less room than one that was there as the insulator grew. In HSE06 the passivant isn't only a cap, as it also bonds to other atoms: in charge +2, O175; in charge 0, Al172. Such a charge's energies aren't those of one bond. With the passivant: In r²SCAN charge +1 lies 0.96 eV lower, by its relaxation alone, once the defect has moved to a site nearby, which isn't counted here. With the passivant: In r²SCAN charge 0 lies 0.26 eV lower, by its relaxation alone, once the defect has moved to a site nearby, which isn't counted here. With the passivant: In HSE06 these atoms have left their sites in the clean stack, by up to 1.5 Å: in charge +2, O175. The energies and levels of such a charge include that rearrangement. With the passivant: In HSE06's charge +2 the stack has rebonded well beyond the defect, and an atom over 5 Å away has moved by over 1 Å. Its energy and levels include that rearrangement."}, {"member": "Si in place of the Ga", "HSE06": 1.87, "HISS": 2.28, "TASK": 1.49, "r²SCAN": 1.21}]}, {"quantity": "the level +2/0 with the passivant, in eV over the valence edge of GaN", "methods_and_checks": ["Plane-wave PAW DFT, with waves that fade out about a cutoff of 510 eV and end at 561, the one k-point (¼, ¼, ¼) and 0.01 eV of Gaussian smearing. The meta-GGA r²SCAN and the screened hybrid HSE06 each relaxed all the atoms, at a fixed lattice. The learned potential PET-MAD proposed the forms. Each defect is in its lowest held charge, and a group such as OH is whole unless a note says otherwise. A layer's band edges are calculated apart, in the same functional on a k-mesh, and lined up by the potential at its inner atoms. They are the bulk material's, and lack a thin layer's confinement, though a monolayer's are those of the lone sheet. A crystal's have r²SCAN's shift from spin–orbit coupling, which nothing else has, and a glass's lie in the tails of its bands. Against 10 measured activation energies of H₂'s reaction with dangling bonds and of the H's loss, with zero-point terms, HSE06 was 0.35 eV off on average (16% of their size). That missed our marks, but beat predicting no change between like cases. The others' mean misses were: HISS 0.36 eV (17%), r²SCAN 0.39 eV (18%). At the Si and Ge of a channel, its barriers counted from H₂ in the gas were on average 0.33 eV too low (21%), and its energies to free an H atom 0.48 eV too high (18%). Some of the measured barriers count from H₂ dissolved in the oxide, which could move that first error by 0.1 eV (6%) either way. Those are all in Si, SiGe, SiC or SiO₂, and no other material's, passivant's or step's energy was checked. r²SCAN's anharmonic X–H stretches were on average 2.6% from 12 measured ones, some of them on free surfaces. That failed our check, as it did no better between like cases than predicting no change. Against 10 measured levels of dangling bonds at Si and SiC under SiO₂, HSE06 was 0.58 eV off on average (28% of the gap). That failed our check, as it did no better between like cases than predicting no change. On Si its +1/0 levels were on average 0.31 eV too low (28%), and its 0/−1 levels 0.13 eV too high (12%). On SiC those of a C adatom over a second-layer C, which may not be the measured centre, were 2.01 eV too high (62%). On the hollow site, which was tried afterwards, its +1/0 level was 0.43 eV too low (13%), and its 0/−1 level 0.92 eV too high (28%). Against 46 measured levels of main-group defects in bulk crystals, placed in the middle of such stacks' channels, HSE06 gave a value for 43, and was 0.13 eV off on average (7% of the gap). That missed our marks, but beat predicting no change between like cases. Against 24 measured levels of transition metals placed likewise, HSE06 was 0.18 eV off on average (13% of the gap). That passed our check. Against 9 measured levels in insulators, which are less surely assigned, HSE06 gave a value for 7, and was 0.54 eV off on average (8% of the insulator's calculated gap), mostly too low. That missed our marks, but beat predicting no change between like cases. Against 36 measured valence offsets at insulators, HSE06 was 0.73 eV off on average (36% of their size), mostly too low. That missed our marks, but beat predicting no change between like cases. HSE06's isotropic hyperfine couplings were a median of 22% from 9 measured ones. That missed our marks, but beat predicting no change between like cases."], "members": [{"member": "Cl", "note": "The stack was built round an H atom at this site, so a larger passivant may have less room than one that was there as the insulator grew. In HSE06 the passivant isn't only a cap, as it also bonds to other atoms: in charge +2, O175; in charge 0, Al170. Such a charge's energies aren't those of one bond. With the passivant: In HSE06 these atoms have left their sites in the clean stack, by up to 2.4 Å: in charge +2 and +1, O175. The energies and levels of such a charge include that rearrangement.", "HSE06": 0.6, "HISS": 1.01, "TASK": -0.06, "r²SCAN": -0.05}, {"member": "NH₂", "note": "The stack was built round an H atom at this site, so a larger passivant may have less room than one that was there as the insulator grew. In HSE06 the passivant isn't only a cap, as it also bonds to other atoms: in charge +2, N134; in charge 0, Al170. Such a charge's energies aren't those of one bond.", "HSE06": 0.76, "HISS": 1.16, "TASK": -0.01, "r²SCAN": 0.15}, {"member": "SH", "note": "The stack was built round an H atom at this site, so a larger passivant may have less room than one that was there as the insulator grew. In HSE06 the passivant isn't only a cap, as it also bonds to other atoms: in charge +2, O175; in charge 0, Al172. Such a charge's energies aren't those of one bond. With the passivant: In r²SCAN charge +1 lies 0.96 eV lower, by its relaxation alone, once the defect has moved to a site nearby, which isn't counted here. With the passivant: In r²SCAN charge 0 lies 0.26 eV lower, by its relaxation alone, once the defect has moved to a site nearby, which isn't counted here. With the passivant: In HSE06 these atoms have left their sites in the clean stack, by up to 1.5 Å: in charge +2, O175. The energies and levels of such a charge include that rearrangement. With the passivant: In HSE06's charge +2 the stack has rebonded well beyond the defect, and an atom over 5 Å away has moved by over 1 Å. Its energy and levels include that rearrangement.", "HSE06": 1.87, "HISS": 2.42, "TASK": 1.02, "r²SCAN": 1.18}], "agreement": {"margin": 0.05, "HISS against HSE06": {"on_each_member's_sign": {"agree": 3, "disagree": 0}, "on_each_pair's_order": {"agree": 3, "disagree": 0}, "mean_difference": 0.453, "mean_absolute_difference_as_percent_of_the_mean_size": 42.1, "mean_absolute_difference_in_changes_between_members_as_percent_of_their_mean_size": 11.8}, "TASK against HSE06": {"on_each_member's_sign": {"agree": 1, "disagree": 1, "too_close_to_tell": 1}, "on_each_pair's_order": {"agree": 2, "disagree": 0, "too_close_to_tell": 1}, "mean_difference": -0.76, "mean_absolute_difference_as_percent_of_the_mean_size": 70.6, "mean_absolute_difference_in_changes_between_members_as_percent_of_their_mean_size": 15.0}, "r²SCAN against HSE06": {"on_each_member's_sign": {"agree": 2, "disagree": 0, "too_close_to_tell": 1}, "on_each_pair's_order": {"agree": 3, "disagree": 0}, "mean_difference": -0.65, "mean_absolute_difference_as_percent_of_the_mean_size": 60.4, "mean_absolute_difference_in_changes_between_members_as_percent_of_their_mean_size": 6.3}}}, {"quantity": "the level +1/0 with the passivant, in eV over the valence edge of GaN", "methods_and_checks": ["Plane-wave PAW DFT, with waves that fade out about a cutoff of 510 eV and end at 561, the one k-point (¼, ¼, ¼) and 0.01 eV of Gaussian smearing. The meta-GGA r²SCAN and the screened hybrid HSE06 each relaxed all the atoms, at a fixed lattice. The learned potential PET-MAD proposed the forms. Each defect is in its lowest held charge, and a group such as OH is whole unless a note says otherwise. A layer's band edges are calculated apart, in the same functional on a k-mesh, and lined up by the potential at its inner atoms. They are the bulk material's, and lack a thin layer's confinement, though a monolayer's are those of the lone sheet. A crystal's have r²SCAN's shift from spin–orbit coupling, which nothing else has, and a glass's lie in the tails of its bands. Against 10 measured activation energies of H₂'s reaction with dangling bonds and of the H's loss, with zero-point terms, HSE06 was 0.35 eV off on average (16% of their size). That missed our marks, but beat predicting no change between like cases. The others' mean misses were: HISS 0.36 eV (17%), r²SCAN 0.39 eV (18%). At the Si and Ge of a channel, its barriers counted from H₂ in the gas were on average 0.33 eV too low (21%), and its energies to free an H atom 0.48 eV too high (18%). Some of the measured barriers count from H₂ dissolved in the oxide, which could move that first error by 0.1 eV (6%) either way. Those are all in Si, SiGe, SiC or SiO₂, and no other material's, passivant's or step's energy was checked. r²SCAN's anharmonic X–H stretches were on average 2.6% from 12 measured ones, some of them on free surfaces. That failed our check, as it did no better between like cases than predicting no change. Against 10 measured levels of dangling bonds at Si and SiC under SiO₂, HSE06 was 0.58 eV off on average (28% of the gap). That failed our check, as it did no better between like cases than predicting no change. On Si its +1/0 levels were on average 0.31 eV too low (28%), and its 0/−1 levels 0.13 eV too high (12%). On SiC those of a C adatom over a second-layer C, which may not be the measured centre, were 2.01 eV too high (62%). On the hollow site, which was tried afterwards, its +1/0 level was 0.43 eV too low (13%), and its 0/−1 level 0.92 eV too high (28%). Against 46 measured levels of main-group defects in bulk crystals, placed in the middle of such stacks' channels, HSE06 gave a value for 43, and was 0.13 eV off on average (7% of the gap). That missed our marks, but beat predicting no change between like cases. Against 24 measured levels of transition metals placed likewise, HSE06 was 0.18 eV off on average (13% of the gap). That passed our check. Against 9 measured levels in insulators, which are less surely assigned, HSE06 gave a value for 7, and was 0.54 eV off on average (8% of the insulator's calculated gap), mostly too low. That missed our marks, but beat predicting no change between like cases. Against 36 measured valence offsets at insulators, HSE06 was 0.73 eV off on average (36% of their size), mostly too low. That missed our marks, but beat predicting no change between like cases. HSE06's isotropic hyperfine couplings were a median of 22% from 9 measured ones. That missed our marks, but beat predicting no change between like cases."], "members": [{"member": "Cl", "note": "In HSE06 these two charges are never the lowest together. The stack was built round an H atom at this site, so a larger passivant may have less room than one that was there as the insulator grew. In HSE06 the passivant isn't only a cap, as it also bonds to other atoms: in charge +2, O175; in charge 0, Al170. Such a charge's energies aren't those of one bond. With the passivant: In HSE06 these atoms have left their sites in the clean stack, by up to 2.4 Å: in charge +2 and +1, O175. The energies and levels of such a charge include that rearrangement.", "HSE06": 0.12, "HISS": 0.44, "TASK": -0.43, "r²SCAN": -0.38}, {"member": "Ge in place of the Ga", "HSE06": 1.74, "HISS": 2.21, "TASK": 1.3}, {"member": "NH₂", "note": "In HSE06 these two charges are never the lowest together. The stack was built round an H atom at this site, so a larger passivant may have less room than one that was there as the insulator grew. In HSE06 the passivant isn't only a cap, as it also bonds to other atoms: in charge +2, N134; in charge 0, Al170. Such a charge's energies aren't those of one bond.", "HSE06": 0.34, "HISS": 0.78, "TASK": -0.22, "r²SCAN": -0.1}, {"member": "O", "note": "The stack was built round an H atom at this site, so a larger passivant may have less room than one that was there as the insulator grew. In HSE06 the passivant isn't only a cap, as it also bonds to other atoms: in charge +1, O247; in charge 0 and −1, Al172. Such a charge's energies aren't those of one bond. With the passivant: In HSE06 these atoms have left their sites in the clean stack, by up to 2.0 Å: in charge 0 and −1, Al174. The energies and levels of such a charge include that rearrangement. With the passivant: In charge 0 and −1 the atoms ended in different forms in HSE06 and r²SCAN, so part of their difference is one of structure.", "HSE06": 0.14, "HISS": 0.52, "TASK": -0.81, "r²SCAN": 0.14}, {"member": "SH", "note": "In HSE06 these two charges are never the lowest together. The stack was built round an H atom at this site, so a larger passivant may have less room than one that was there as the insulator grew. In HSE06 the passivant isn't only a cap, as it also bonds to other atoms: in charge +2, O175; in charge 0, Al172. Such a charge's energies aren't those of one bond. With the passivant: In r²SCAN charge +1 lies 0.96 eV lower, by its relaxation alone, once the defect has moved to a site nearby, which isn't counted here. With the passivant: In r²SCAN charge 0 lies 0.26 eV lower, by its relaxation alone, once the defect has moved to a site nearby, which isn't counted here. With the passivant: In HSE06 these atoms have left their sites in the clean stack, by up to 1.5 Å: in charge +2, O175. The energies and levels of such a charge include that rearrangement. With the passivant: In HSE06's charge +2 the stack has rebonded well beyond the defect, and an atom over 5 Å away has moved by over 1 Å. Its energy and levels include that rearrangement.", "HSE06": 0.83, "HISS": 1.44, "TASK": -0.32, "r²SCAN": 0.24}, {"member": "Si in place of the Ga", "HSE06": 2.66, "HISS": 3.24, "TASK": 2.47, "r²SCAN": 2.14}]}]}